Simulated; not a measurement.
{"formula": "Sr2Zn3InAl4", "space_group": "P-4m2", "property": "orbital make-up of the electronic states", "method": {"name": "r²SCAN, with Löwdin's projections of the states", "program": "our DFT code", "known_error": "In our tests on 61 crystals, our DFT code and VASP agreed within 0.05 eV on a centre and 1 point on a share nine times in ten, but another choice of orbitals often changes a share by 10 to 60% of itself, and typically moves a centre by 0.1 eV, or by 0.3 for an early metal's d and 0.7 for a metal's p."}, "notes": ["Our DFT code projects the states on free atoms' orbitals, made orthogonal by Löwdin's method, and our own script averages over energy, so counts and shares are approximate.", "A shell's centre is the mean energy of the middle 80% of its filled states, over all its element's atoms, and its marks are the means around their 10% and 90% points. Its count includes its share of the bonds, so a formally empty shell has one too.", "In our tests against measurement (in arXiv:1505.05245 and arXiv:2007.11150), r²SCAN put the d states of Zn and Cd 1.6 to 3.2 eV too high.", "Energies are from the Fermi level, and states are counted down to −17 eV. A shell may have gaps between its marks, so its centre is a mean and needn't be a level. Weight in a distant band can pull a mark far out, and the centre too.", "Densities of states are of both spins, and are converged to about 5%, except beside narrow peaks and in dips. Those at the Fermi level are averaged over about 0.1 eV, so beside a steep edge they take in its tail.", "The rest of the states lies in shells that aren't named, such as most elements' outer s, or in no orbital, as between the atoms. Most metals' empty p shells aren't projected on, so their neighbours' counts and shares take in part of that weight.", "The empty d shell of Sr is projected on for the shares, and not for the counts.", "The d shell of Sr is wide enough to take in part of the neighbours' states, so its weight at the Fermi level can be too high.", "These states are calculated without spin–orbit coupling, which would split In 5p."], "structure": {"cell": {"a": 4.347, "c": 11.406}, "sites": [["Sr", "2g", 0, 0.5, 0.2571], ["Zn", "1a", 0, 0, 0], ["Zn", "2g", 0, 0.5, 0.6314], ["In", "1b", 0.5, 0.5, 0], ["Al", "1c", 0.5, 0.5, 0.5], ["Al", "1d", 0, 0, 0.5], ["Al", "2g", 0, 0.5, 0.8553]], "relaxed_in": "r²SCAN", "starting_structure": "a calculated one from the Alexandria database"}, "values": {"filled_shells": {"Zn 3d": {"electrons_per_atom": 9.9, "centre_eV": -7.47, "lower_mark_eV": -7.7, "upper_mark_eV": -7.3}, "In 5s": {"electrons_per_atom": 1.1, "centre_eV": -6.31, "lower_mark_eV": -8.8, "upper_mark_eV": -2.5}, "In 5p": {"electrons_per_atom": 2.6, "centre_eV": -3.23, "lower_mark_eV": -6.9, "upper_mark_eV": -0.8}, "Al 3p": {"electrons_per_atom": 2.8, "centre_eV": -2.49, "lower_mark_eV": -6.6, "upper_mark_eV": -0.5}}, "states_at_the_fermi_level_per_eV_per_atom": 0.32, "mean_states_per_eV_per_atom_in_ranges_from_the_fermi_level": {"−1.5 to 0 eV": 0.46, "−0.3 to 0 eV": 0.35, "0 to 0.3 eV": 0.3, "0 to 1.5 eV": 0.24}, "shares_at_the_fermi_level_percent": {"Al 3p": 50, "Sr 4d": 24, "In 5p": 6, "Zn 3d": 1, "In 5s": 1, "the rest": 18}, "states_at_the_fermi_level_per_eV_per_atom_of_its_element": {"Sr 4d": 0.38, "Zn 3d": 0.012, "In 5s": 0.032, "In 5p": 0.2, "Al 3p": 0.4}}, "ground_state": {"method": "r²SCAN", "program": "our DFT code", "energy_above_hull_meV_per_atom": 42, "magnetic_order": "none"}, "notes_on_the_results": {"notes": ["Within 1.5 eV of the Fermi level the density of states, per eV and atom and averaged over about 0.1 eV, is highest (0.61) at −1.30 eV. It stays above half of that from −2.98 to +0.13 eV, which reaches beyond those 1.5 eV. Within 1.5 eV of the Fermi level it is lowest (0.17) at +0.60 eV."]}, "run_times": {"this_property": ["Our DFT code, r²SCAN single point with density of states, 2 runs (10 atoms, 192 k-points, 1,350-point k-mesh for the density of states): 27 s each on 16 vCPUs (AMD EPYC).", "Of these, the runs added for the analysis of the shells (methods run: r²SCAN) used 7.2 vCPU-minutes.", "Of these, the runs added for the analysis of the Fermi level (methods run: r²SCAN) used 7.2 vCPU-minutes.", "A calculation may also rest on runs that weren't added for it."]}}